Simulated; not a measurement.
{"formula": "CeCuS2", "space_group": "P2_1/c", "property": "electronic permittivity and Born charges", "method": {"name": "HSE06 perturbation theory, with the ions held, on the structure from r²SCAN, in its magnetic order", "program": "dft", "known_error": "In our tests of HSE06 on 15 magnetic insulators, beside four in which it gave no value or didn't finish, the electronic permittivity was typically 6% from the measured one, and no crystal's mean error was much over 10%, except in two compounds of Eu, whose values were 20 and 51% too high."}, "notes": ["The structure's stability wasn't tested in HSE06.", "The remaining notes are on the crystal's structure and ground state.", "A real form can lie above another if it is made at high pressure or temperature. DFT can also misrank two forms, as r²SCAN puts rutile above anatase, and hcp Co above bcc.", "r²SCAN leaves the 4f electron of trivalent Ce at the Fermi level, which can make an insulator a metal. A partly filled 4f shell has several states in r²SCAN, and a calculation can end in one that is up to 0.1 eV per atom above the lowest.", "Beside the open 4f shell of trivalent Ce, Eu or Yb, the gap in r²SCAN usually opens at the 4f levels, and was 4 to 8 times too narrow in our tests on five oxides.", "r²SCAN can choose the wrong magnetic order, or give one to a crystal that really has none."], "caution": "Some of these results are doubtful; see the notes after them.", "structure": {"cell": {"a": 6.567, "b": 7.232, "c": 6.875, "beta": 98.09}, "sites": [["Ce", "4e", 0.1907, 0.0533, 0.3038], ["Cu", "4e", 0.4241, 0.66, 0.4493], ["S", "4e", 0.0897, 0.7257, 0.4981], ["S", "4e", 0.4151, 0.1171, 0.7229]], "relaxed_in": "r²SCAN", "starting_structure": "a measured one from the Crystallography Open Database"}, "values": {"electronic_permittivity": null, "refractive_index": null, "principal_refractive_indices": null, "birefringence": null, "reflectance_below_the_gap": null, "electronic_polarisability_Å3_per_formula_unit": null, "electronic_permittivity_tensor": null, "born_charges_e": null}, "ground_state": {"method": "r²SCAN", "program": "dft", "energy_above_hull_meV_per_atom": 8, "magnetic_order": "ferromagnetic", "kind_of_order_is_decided_in_this_method": false}, "notes_on_the_results": {"notes": ["The numbers that follow are only as calculated, and are too unsure to count as results. The response to a field didn't converge with the k-points of our usual mesh, and a run on a finer one gave no result.", "Electronic permittivity ε∞, with the ions held: 7.59 along b, and from 7.17 to 7.88 in the plane of a and c, with a mean of 7.55. Well below the gap and above the vibrations, the mean gives a refractive index of 2.747, and the birefringence is 0.130.", "Born charges in e, as means over directions: Ce +4.37, Cu +0.76 (principal values +0.54, +0.62 and +1.13), S1 −2.65 (principal values −3.09, −2.54 and −2.32), S2 −2.49 (principal values −3.04, −2.61 and −1.81).", "Where the gap without exact exchange is narrow or closed, as it is here, HSE06's electronic permittivity can be far off.", "The remaining notes are on the crystal's structure and ground state.", "The crystal lies 8 meV per atom above another structure of this formula, one from Alexandria in space group Pnma.", "The magnetic order is undecided, since the lowest states are too close to rank with confidence.", "The gap depends on the order: in r²SCAN and on the same k-points, another state, with opposed spins and no net moment, has a gap that is 0.11 eV wider."]}, "run_times": {"this_property": ["HSE06 single point (16 atoms, 36 k-points, spin-polarised): 28 min on 16 vCPUs (AMD EPYC).", "HSE06 DFPT permittivity and Born charges with their ground state, with its SCF unconverged, 2 runs (16 atoms, spin-polarised): 2.4 min (36 k-points) and 6.1 min (112 k-points) on 32 vCPUs (Intel Xeon).", "HSE06 DFPT permittivity and Born charges with their ground state (16 atoms, 36 k-points, spin-polarised): 2.9 h on 32 vCPUs (AMD EPYC).", "PBEsol+U single point, 4 runs (16 atoms, spin-polarised): from 29 s (3×3×3 k-mesh, light settings) to 11 min (36 k-points) on 4 vCPUs, summing to 15 min.", "PBEsol+U single point (16 atoms, 126 k-points, spin-polarised): 46 s on 16 vCPUs (AMD EPYC).", "PBEsol+U search for the lowest filling of the orbitals, 2 runs (16 atoms, 8 k-points, spin-polarised, light settings): 18 s to 4.1 min each on 4 vCPUs.", "PBEsol+U single point with band energies, 2 runs (16 atoms, 126 k-points, spin-polarised): 59 s (bands at 88 k-points) and 75 s (bands at 5 k-points) on 16 vCPUs.", "HSE06 DFPT permittivity and Born charges with their ground state, unfinished (16 atoms, 112 k-points, spin-polarised): 10 h on 32 vCPUs (Intel Xeon).", "Together these used 428 vCPU-hours."]}}